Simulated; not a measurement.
{"formula": "Hg3GeSe2F6", "space_group": "P-3m1", "property": "spin–orbit splittings at the band edges", "method": {"name": "r²SCAN with spin–orbit coupling", "program": "dft", "known_error": "In our tests on 11 semiconductors with no atom heavier than tellurium, r²SCAN's split-off energies were typically 5% under the measured ones (in Carrier and Wei, arXiv:cond-mat/0403409), while its gaps are usually too narrow, and its spin splittings have had only one test against measurement (Sakano et al., arXiv:1205.3005)."}, "notes": ["The bands, and so the gap, were made self-consistent with spin–orbit coupling, with no atom moved.", "The crystal has an inversion, which with time reversal keeps every level twofold, so no band's spins are split.", "Coordinates of k are in the reciprocal axes of the conventional cell.", "The remaining notes are on the crystal's structure and ground state.", "The gap of a halide in r²SCAN+rVV10 is typically 25 to 35% too narrow, by our tests."], "caution": "The crystal's structure or ground state is in some doubt; see the notes after the results.", "structure": {"cell": {"a": 7.517, "c": 4.511}, "sites": [["Hg", "3e", 0.5, 0, 0], ["Ge", "1b", 0, 0, 0.5], ["Se", "2d", "1/3", "2/3", 0.2661], ["F", "6i", 0.1143, 0.8857, 0.2744]], "relaxed_in": "r²SCAN+rVV10", "starting_structure": "a calculated one, made by putting other elements into a structure from the Materials Project or the Crystallography Open Database and relaxing it with the learned potential PET-OMat"}, "values": {"r²SCAN_gap_without_the_coupling_eV": 3.11, "r²SCAN_gap_with_the_coupling_eV": 3.14, "valence_top_at": "near k = (0.42, 0.17, 0)", "conduction_bottom_at": "Γ", "valence_spin_splitting_meV": 0, "valence_spin_splitting_coefficient_α_eV_Å": 0, "conduction_spin_splitting_meV": 0, "conduction_spin_splitting_coefficient_α_eV_Å": 0}, "ground_state": {"method": "r²SCAN+rVV10", "program": "dft", "energy_above_hull_meV_per_atom": 59, "magnetic_order": "none"}, "notes_on_the_results": {"notes": ["Without the coupling, neither edge is a threefold level that lies clear of the other bands, so no split-off energy is given.", "The remaining notes are on the crystal's structure and ground state.", "The crystal lies 59 meV per atom above another structure of this formula, one from Alexandria in space group C2/m."]}, "run_times": {"this_property": ["r²SCAN single point, 2 runs (12 atoms): 11 s (36 k-points) and 20 s (200 k-points) on 4 vCPUs (Intel Xeon).", "r²SCAN single point with band energies, 2 runs (12 atoms, 36 k-points): 14 s (bands at 26 k-points) and 19 s (bands at 55 k-points) on 4 vCPUs (Intel Xeon).", "r²SCAN+SOC single point with band energies (12 atoms, 36 k-points, with a search for the band edges over many further k-points): 7 s on 16 vCPUs (Intel Xeon).", "Together these used 6.1 vCPU-minutes."]}}